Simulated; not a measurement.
{"formula": "NaIrF6", "space_group": "C2/m", "property": "electric field gradients and quadrupole couplings", "method": {"name": "r²SCAN", "program": "dft", "known_error": "These runs use the DFT code's usual PAW data, as the ground state did."}, "notes": ["The gradients are for atoms at rest. Vzz is the tensor's principal value of largest size. A coupling is the size of eQVzz/h, for the isotope's tabulated quadrupole moment Q (Stone, IAEA, INDC(NDS)-0833, 2021). A site's number counts its element's sites in the structure's order.", "Spin–orbit coupling is left out, which can move the gradients at and beside Ir. In our tests it moved some heavy elements' by next to nothing, and Bi's in Bi₂Se₃ by over half.", "The gradients are those of the magnetic state, whose order, uneven filling of the orbitals or slight distortion can give a site a gradient or an asymmetry that the structure's symmetry forbids. Where it makes a site's atoms differ, the largest is given. An NQR line leaves out the hyperfine field of that order, which would split it.", "The gradient at Ir depends on how its open d shell is filled, which spin–orbit coupling, left out here, can change. In our tests on four salts of Fe with nearly degenerate d orbitals, the splittings were mostly 1.6 to 3 times too large.", "The remaining notes are on the crystal's structure and ground state.", "The magnetic orders were compared without spin–orbit coupling, which is strong on Ir, and can change which is lowest.", "r²SCAN can choose the wrong magnetic order, or give one to a crystal that really has none."], "caution": "The crystal's structure or ground state is in some doubt; see the notes after the results.", "values": {"sites": {"Na": {"Vzz_1e21_V_per_m2": -0.32, "asymmetry": 0.7, "isotope": "23Na", "quadrupole_coupling_size_MHz": 0.794, "highest_NQR_line_MHz": 0.428}, "Ir": {"Vzz_1e21_V_per_m2": 46.4, "asymmetry": 0.04, "Vzz_axis": "along b", "isotope": "191Ir", "quadrupole_coupling_size_MHz": 916, "highest_NQR_line_MHz": 458}, "F1": {"Vzz_1e21_V_per_m2": 18.3, "asymmetry": 0.43}, "F2": {"Vzz_1e21_V_per_m2": 17.2, "asymmetry": 0.24}}}, "structure": {"cell": {"a": 9.503, "b": 5.935, "c": 5.499, "beta": 124.37}, "sites": [["Na", "2a", 0, 0, 0], ["Ir", "2d", 0, 0.5, 0.5], ["F", "4i", 0.2733, 0, 0.4031], ["F", "8j", 0.0602, 0.2725, 0.7802]], "relaxed_in": "r²SCAN", "starting_structure": "a calculated one from the Alexandria database"}, "ground_state": {"method": "r²SCAN", "program": "dft", "energy_above_hull_meV_per_atom": 5, "magnetic_order": "antiferromagnetic", "kind_of_order_is_decided_in_this_method": false}, "notes_on_the_results": {"notes": ["By Löwdin's projections in the DFT code, Ir's d orbitals hold 6.36 electrons, and dxy + dx²−y² − (dxz + dyz)/2 − dz² is +0.58, with z along the axis of Vzz. These counts move charge from anions to cations, so they compare only between sites with like neighbours, and to about 0.03 electron. A positive imbalance makes Vzz more positive, but uneven p orbitals, which aren't counted, often outweigh it.", "The gradient at Ir is less sure than the known error says.", "The remaining notes are on the crystal's structure and ground state.", "The crystal's relaxation began in space group Fm-3m with 8 atoms in the primitive cell, and didn't keep that symmetry.", "The crystal lies 5 meV per atom above another structure of this formula, one built by analogy with a form of LiIrF₆, in space group R-3.", "The magnetic order is undecided, since the lowest states are too close to rank with confidence.", "The gap depends on the order: in r²SCAN and on the same k-points, another state, with a net moment of 2.0 μB per formula unit, has a gap that is 0.10 eV narrower.", "The ground state's band edges weren't searched for again with spin–orbit coupling, so its gap with that may be too wide.", "Without a U, the gap in r²SCAN of a compound with moments on an open d shell can be several times too narrow.", "By the formula's charges, its Ir has four 5d electrons, and in an octahedron spin–orbit coupling usually leaves such an ion with no moment (J = 0). So the real crystal may well have no moments on Ir, and no order of them. In our tests K₂OsBr₆ and Ba₂YIrO₆ kept their moments even with the coupling, though both are really non-magnetic (Warzanowski et al., doi:10.1103/PhysRevB.108.125120, 2023; and Hammerath et al., arXiv:1707.06027, 2017)."]}, "run_times": {"this_property": ["r²SCAN single point with electric field gradients (32 atoms, 80 k-points, spin-polarised): 58 s on 16 vCPUs (Intel Xeon).", "r²SCAN single point (32 atoms, 80 k-points, spin-polarised): 74 s on 16 vCPUs (Intel Xeon).", "Together these used 35 vCPU-minutes."]}}